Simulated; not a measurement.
{"formula": "Mg2Ag5Al5", "space_group": "Pmmm", "property": "electric field gradients and quadrupole couplings", "method": {"name": "r²SCAN", "program": "dft", "known_error": "In our tests on 74 crystals, 83 quadrupole couplings of various elements lay typically 10% from the measured ones, and within 25% four times in five, though small ones can be far off."}, "notes": ["The gradients are for atoms at rest. Vzz is the tensor's principal value of largest size. A coupling is the size of eQVzz/h, for the isotope's tabulated quadrupole moment Q (Stone, IAEA, INDC(NDS)-0833, 2021). A site's number counts its element's sites in the structure's order."], "caution": "Some of these results are doubtful; see the notes after them.", "structure": {"cell": {"a": 4.451, "b": 5.319, "c": 9.273}, "sites": [["Mg", "1a", 0, 0, 0], ["Mg", "1g", 0, 0.5, 0.5], ["Ag", "1d", 0.5, 0, 0.5], ["Ag", "2q", 0, 0, 0.3163], ["Ag", "2r", 0, 0.5, 0.1648], ["Al", "1f", 0.5, 0.5, 0], ["Al", "4v", 0.5, 0.2529, 0.2551]], "relaxed_in": "r²SCAN", "starting_structure": "a guess, made by putting other elements into another crystal's structure, and relaxing or resizing it with learned potentials"}, "values": {"sites": {"Mg1": {"Vzz_1e21_V_per_m2": 1.03, "asymmetry": 0.66, "isotope": "25Mg", "quadrupole_coupling_size_MHz": 4.96, "highest_NQR_line_MHz": 1.39}, "Mg2": {"Vzz_1e21_V_per_m2": 0.67, "asymmetry": 0.21, "isotope": "25Mg", "quadrupole_coupling_size_MHz": 3.23, "highest_NQR_line_MHz": 0.962}, "Ag1": {"Vzz_1e21_V_per_m2": 7.53, "asymmetry": 0.28}, "Ag2": {"Vzz_1e21_V_per_m2": -3.98, "asymmetry": 0.06}, "Ag3": {"Vzz_1e21_V_per_m2": -2.36, "asymmetry": 0.48}, "Al1": {"Vzz_1e21_V_per_m2": 0.85, "asymmetry": 0.32, "Vzz_axis": "along b", "isotope": "27Al", "quadrupole_coupling_size_MHz": 3.03, "highest_NQR_line_MHz": 0.891}, "Al2": {"Vzz_1e21_V_per_m2": 1.35, "asymmetry": 0.31, "Vzz_axis": "at 66° to its shortest bond (to Al)", "isotope": "27Al", "quadrupole_coupling_size_MHz": 4.78, "highest_NQR_line_MHz": 1.41}}}, "ground_state": {"method": "r²SCAN", "program": "dft", "energy_above_hull_meV_per_atom": 103, "magnetic_order": "none"}, "notes_on_the_results": {"notes": ["At Al1, a coarser mesh of k-points changes the gradient by 12%.", "At Al2, a coarser mesh of k-points changes the gradient by 6%.", "By Löwdin's projections, Al1's p orbital along the axis of Vzz holds 0.91 electrons, and the two across it 0.89 each on average; Al2's p orbital along the axis of Vzz holds 0.94 electrons, and the two across it 0.95 each on average. These counts move charge from anions to cations, so they compare only between sites with like neighbours, and to about 0.03 electron. In our tests an imbalance of under 0.2 electron followed the gradient poorly.", "At Mg1, Mg2, Ag1, Ag2 and Ag3, a coarser mesh of k-points may change the gradient by up to a quarter, or by 0.04 × 10²¹ V/m² where it is small.", "The remaining notes are on the crystal's structure and ground state.", "Learned potentials relaxed some other structures of this formula and put them higher, and DFT didn't calculate them, so one may still be lower."]}, "run_times": {"this_property": ["r²SCAN single point with electric field gradients (12 atoms, 880 k-points): 10 s on 16 vCPUs (AMD EPYC).", "r²SCAN single point with electric field gradients (12 atoms, 392 k-points): 35 s on 4 vCPUs (Intel Xeon).", "r²SCAN single point (12 atoms, 392 k-points): 55 s on 4 vCPUs (Intel Xeon).", "Together these used 8.7 vCPU-minutes."]}}